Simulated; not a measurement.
{"formula": "Hg3Se2Cl2", "space_group": "I2_13", "property": "point defect", "of": {"defect": "Li on Hg's site"}, "method": {"name": "r²SCAN+rVV10 supercell at one k-point, searched from several starting structures in PBEsol, corrected for its size, and set against HSE06's band edges", "program": "VASP 6.6.1, with our DFT code for the band edges and the permittivity, and pydefect 0.10.1 for the correction", "known_error": "Twenty-four acceptors' levels were 0.26 eV from measured ones on average, and mostly too deep; formation energies were 0.5 eV off for Schottky and Frenkel pairs, nearly all in halides, and a like calculation of neutral oxygen vacancies was 0.8 eV off."}, "notes": ["Charges from +3 to −1 were calculated, in a supercell of 56 atoms whose images lie 12.8 Å apart. There, at one mean-value k-point, away from Γ, VASP relaxed 15 defect structures with PBEsol, and then, with r²SCAN+rVV10, the best at each charge that the defect held. A relaxation stops, often at its first step in the second functional, once it is predicted to gain under 4 meV more in the first or 8 meV in the second, and that gain is counted. One that runs out of steps may have up to 50 meV left. The size correction (after Kumagai and Oba) uses a static permittivity of 14.2.", "Only the nearest neighbours are listed, so longer bonds may be left out.", "The remaining notes are on the crystal's structure and ground state.", "The gap in r²SCAN+rVV10 is typically 20 to 30% too narrow, by our tests."], "caution": "Some of these results are doubtful; see the notes after them.", "structure": {"cell": {"a": 9.058}, "sites": [["Hg", "12b", 0.3084, 0, 0.25], ["Se", "8a", 0.2768, 0.2768, 0.2768], ["Cl", "8a", 0.0189, 0.0189, 0.0189]], "relaxed_in": "r²SCAN+rVV10", "starting_structure": "a measured one from the Crystallography Open Database"}, "values": {"stable_charges": null, "transition_levels": null, "formation_energy_with_fermi_level_at_valence_band_top_eV": null, "formation_energy_with_fermi_level_in_mid_gap_eV": null}, "ground_state": {"method": "r²SCAN+rVV10", "program": "our DFT code", "energy_above_hull_meV_per_atom": 0, "magnetic_order": "none"}, "notes_on_the_results": {"notes": ["The band edges are HSE06's, by our DFT code, 2.9 eV apart. Aligned by the mean electrostatic potential, HSE06's valence-band top lies 0.39 eV below r²SCAN+rVV10's, and its conduction-band bottom 0.28 eV above r²SCAN+rVV10's, whose gap is 2.21 eV with the supercell's settings. These values leave out spin–orbit coupling, which narrows the ground state's gap by 0.02 eV. Unless it is said below, a deep level stays put while those edges move, so its depth changes by that edge's shift.", "The defect's levels aren't settled, since at a charge of 0 a run didn't finish or didn't settle, and at a charge of +3 and +1 the whole cell rearranged. Started from the same rearrangement, the perfect supercell gains nothing that matters in PBEsol, so the rearrangement is the defect's own, and reaches too far for this cell.", "The study goes on without counting those runs of the defect, so none of the numbers below is settled. That leaves no calculated state at a charge of +3, though one there may be stable. It may lie far lower, so any formation energy below may be far too high, and any charge beyond those that were calculated is a guess. As the Fermi level rises through the gap, the defect's charge goes from 0 to −1. (0/−1) lies 1.13 eV above the valence-band top and 1.76 eV below the conduction-band bottom: its hole traps itself on a single Se (one with 2 Hg and 1 Li neighbours). That comes from the closed shell's own orbital, counted from the band edge, which avoids the self-interaction that spreads such a carrier. This level moves with that edge, so HSE06's shift is no part of its depth. A missing state could only deepen the acceptor level.", "At a charge of −1, it has 2 Cl at 2.47 Å and 2 Se at 2.69 Å, where Hg had 2 Se at 2.54 Å and 2 Cl at 2.90 Å, and lies 0.6 Å off the site. At a charge of 0 the defect has the trapped hole. 75% of its orbital is on one Se. The Se's 2 bonds to Hg, of 2.49 Å, lengthen by 0.04 Å, and its bond to Li, of 2.69 Å, lengthens by 0.52 Å.", "Formation energy, not settled: 1.19 eV with the Fermi level in mid-gap (1.50 eV at the valence-band top and −0.26 eV at the conduction-band bottom), under the conditions of growth that favour the defect most, with chemical potentials, counted from the elements at 0 K, of −2.95 eV for Li and −0.51 eV for Hg, in equilibrium with elemental Se, solid HgSe from the Materials Project and solid LiCl from the Materials Project. Where the energy is below zero, the defect would form until it had moved the Fermi level.", "At a charge of 0 the defect can capture an electron from the conduction-band bottom, which frees 1.76 eV. Its luminescence isn't settled, since its levels aren't, so these numbers are only for information. The atoms then move, by 6.5 amu^½ Å in mass-weighted distance, and give 0.58 eV to phonons, so the emission peaks at 1.18 eV. Of that relaxation, 0.20 eV is the correction for the cell's size, mostly for the ions' polarisation beyond it. The motion and its forces are only those within the cell. By the forces that set off that motion, the phonons' mean energy is 19 meV, and so the Huang–Rhys factor is 30. That makes the band 0.25 eV wide at half its height in the cold, and 0.42 eV at 300 K. The two states' parabolas cross 0.60 eV up, which is the classical barrier to capture without light. Any error in HSE06's gap passes into these energies.", "At a charge of +3 and +1 at least one starting structure didn't settle, or rearranged the whole cell, and is left out. At a charge of +2, r²SCAN+rVV10's own state would be stable. It is left out, since this method can't put a further hole's energy on the same footing as the trapped first one's, so the defect may well turn positive.", "These further numbers aren't settled. States at a charge of +3 and +1 aren't counted, since the whole cell rearranged. If they are counted, then by r²SCAN+rVV10's own states, at +3, +2, +1 and −1, without the trapped one, (+3/+1) lies 1.02 eV above the valence-band top, and (+1/−1) lies 1.10 eV above the valence-band top."]}, "run_times": {"this_property": ["Our DFT code, r²SCAN single point, 2 runs (14 atoms): 10 s (3×3×3 k-mesh) and 23 s (5×5×5 k-mesh) on 4 vCPUs (Intel Xeon).", "Our DFT code, r²SCAN single point with band energies, 2 runs (14 atoms, 3×3×3 k-mesh): 20 s (bands at 9 k-points) and 23 s (bands at 22 k-points) on 4 vCPUs (Intel Xeon).", "Our DFT code, HSE06 single point with band energies (14 atoms, 3×3×3 k-mesh, bands at 1 k-point): 30 s on 16 vCPUs (AMD EPYC).", "Our DFT code, r²SCAN single point with band energies (14 atoms, 4×4×4 k-mesh, bands at 4 k-points): 19 s on 4 vCPUs (Intel Xeon).", "Our DFT code, r²SCAN DFPT Γ-point phonons, permittivity and Born charges with their ground state (14 atoms, 4×4×4 k-mesh, further k-points of its own for the field's response): 45 s on 16 vCPUs (AMD EPYC).", "pydefect, finite-size charge corrections, 24 runs: 2 to 3 s each on 4 vCPUs, summing to 50 s.", "Its runs, timed or not, include those on the perfect crystal, and any on an element, but not those behind its hull of competing phases."]}}